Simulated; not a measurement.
{"material": "amorphous Si₅₉Mg₂₈Zr₈Y₅ oxynitride with 15% N", "nominal_atomic_percent": {"Mg": 10.87, "N": 9.18, "O": 52.01, "Si": 22.9, "Y": 1.94, "Zr": 3.1}, "how_its_cells_were_made": "The learned potential PET-MAD-S 1.6 cooled 6 melts of about 101 atoms (starting temperature 3600 to 4300 K) at 79 to 95 K/ps, with its pressure corrected to DFT's, to 45% of their starting temperature, and then to 300 K in a few ps. VASP, in r²SCAN+rVV10 without spin, then relaxed each glass's atoms and volume at 0 K. Springs kept the hot anions from pairing. So fast a quench leaves more disorder than a real glass has, and the composition may really crystallise or unmix.", "cell": "Number 3 of 6. One cell's values scatter about the glass's.", "atoms_in_the_cell": {"Mg": 11, "N": 10, "O": 53, "Si": 24, "Y": 2, "Zr": 3}, "structure": {"method": "A learned potential's quench, last relaxed in r²SCAN+rVV10 by our DFT code.", "cubic_cell_side_angstrom": 10.828, "positions_angstrom": {"Mg": [[6.85, 10.06, 2.02], [1.38, 3.59, 7.1], [4.35, 2.06, 2.46], [7.59, 1.89, 2.56], [7.54, 4.34, 4.65], [1.49, 4.82, 10.01], [10.41, 6.38, 7.55], [8.73, 8.26, 8.85], [9.47, 8.17, 1.14], [2.23, 6.58, 5.08], [5.46, 6.73, 6.84]], "N": [[2.43, 7.92, 3.55], [8.65, 10.68, 2.74], [1.33, 10.43, 9.42], [4.96, 7.6, 0.23], [10.04, 9.99, 0.36], [0.61, 4.73, 3.59], [10.72, 10.61, 7.41], [8.72, 1.41, 6.38], [9.08, 9.57, 5.4], [4.49, 7.97, 8.18]], "O": [[6.58, 1.33, 8.08], [4.15, 10.05, 4.14], [1.64, 0.64, 0.93], [9.93, 1.8, 1.33], [4.57, 1.66, 0.56], [9.2, 5.38, 1.83], [10.14, 1.95, 9.11], [5.89, 0.71, 2.99], [4.33, 1.8, 4.71], [3.81, 7.85, 5.7], [0.59, 4.6, 0.96], [0.72, 5.71, 6.06], [7.78, 7.59, 4.3], [7.08, 5.83, 0.25], [4.5, 2.84, 8.86], [2.5, 2.94, 2.73], [9.09, 5.36, 5.03], [0.17, 7.09, 2.16], [0.1, 9.33, 3.28], [6.04, 5.77, 5.16], [5.49, 3.62, 3.37], [6.25, 0.16, 5.62], [10.58, 3.26, 5.68], [7.62, 0.71, 0.62], [6.57, 8.42, 6.41], [2.55, 6.2, 0.01], [2.43, 3.39, 5.41], [1.9, 8.66, 7.21], [4.63, 5.12, 1.36], [10.63, 4.52, 8.43], [4.76, 5.31, 9.63], [1.59, 8.93, 1.07], [2.49, 4.62, 8.34], [1.87, 2.88, 10.46], [8.58, 2.77, 4.0], [6.82, 3.38, 1.31], [4.01, 10.3, 6.97], [5.25, 7.8, 3.48], [7.46, 8.29, 1.35], [3.35, 5.17, 4.14], [10.71, 8.06, 8.6], [1.69, 1.85, 7.96], [6.58, 3.15, 6.0], [4.67, 4.85, 7.06], [5.14, 10.18, 9.55], [8.95, 4.05, 10.37], [10.46, 0.85, 4.45], [9.29, 6.83, 10.45], [8.15, 9.97, 7.88], [6.82, 5.69, 2.8], [8.76, 7.29, 6.99], [6.84, 8.13, 9.6], [8.13, 3.4, 8.1]], "Si": [[5.19, 0.45, 4.47], [9.52, 3.47, 8.96], [9.17, 0.35, 1.16], [5.12, 8.54, 9.61], [10.81, 5.46, 2.15], [9.16, 10.61, 6.77], [1.21, 8.37, 2.55], [6.67, 7.41, 0.27], [7.43, 2.29, 7.08], [9.58, 2.07, 5.06], [0.89, 10.17, 0.27], [4.1, 6.08, 0.12], [4.07, 4.37, 8.51], [9.74, 10.25, 3.94], [3.51, 8.79, 7.1], [8.11, 8.18, 5.8], [8.69, 5.48, 0.28], [6.43, 6.78, 3.94], [3.89, 8.47, 4.1], [0.75, 9.32, 8.17], [0.48, 0.96, 8.48], [5.94, 4.52, 2.06], [10.55, 4.83, 5.08], [2.19, 4.02, 3.91]], "Y": [[6.3, 2.15, 10.31], [3.17, 1.27, 9.76]], "Zr": [[6.04, 10.21, 7.45], [4.62, 3.77, 5.29], [0.99, 2.53, 1.3]]}}, "density": {"method": "The volume that VASP's r²SCAN+rVV10 gave after the learned potential's quench.", "known_error": "It was 4% from the measured density (root mean square) in 45 oxide glasses and dense films.", "g_per_cm3": 3.11}, "thermal_conductivity": {"method": "Calculated by the harmonic theory of Allen and Feldman, in r²SCAN+rVV10 without spin, by our plane-wave PAW DFT code. That relaxed the cell's atoms again at its volume, to 0.003 eV/Å, and found its force constants by perturbation theory, at 500 eV and Γ. They were interpolated to 4×4×4 wavevectors, with the long-ranged forces of the Born charges. A mode's diffusivity sums its couplings to the others by the heat flux, and we gave that sum's delta function a Gaussian's standard deviation of 1.4 meV, which is four spacings of the lower half of the modes. The modes have Bose–Einstein statistics, and the structure is frozen at every temperature. Anharmonicity, the long free paths of sound waves, any electrons' heat and a film's interfaces are left out.", "known_error": "It usually reads low, and it failed its check on films. For about 55 bulk oxide glasses at room temperature, it gave a median 0.8 of the measured value, and 0.65 to 1.1 for eight in ten. About a quarter of those were measured as diffusivities, which we multiplied by our own heat capacities. For 19 oxide and nitride films the median was 0.8 too, but that range was 0.5 to 1.6, and it predicted the changes between one laboratory's films no better than assuming none. In–Zn and In–Ga–Zn oxides read 0.45 to 0.75, and no oxide of Hf or Zr could be checked. Other temperatures are nearly unchecked, and the cold values can be much lower still, as Si₃N₄'s was at 100 K.", "at_300_k_w_per_m_k": 0.962, "along_x_y_and_z_at_300_k_w_per_m_k": [0.951, 1.01, 0.923], "by_temperature_w_per_m_k": {"100 K": 0.438, "150 K": 0.642, "200 K": 0.785, "250 K": 0.887, "300 K": 0.962, "400 K": 1.06, "500 K": 1.12, "600 K": 1.16}}, "dielectric_response": {"method": "Perturbation theory in r²SCAN+rVV10 by our DFT code, on a shifted 2×2×2 mesh, with the ions' part from the harmonic modes at Γ. One soft mode can dominate that part in a cell.", "known_error": "These weren't themselves checked against measurements. In 356 oxide cells both constants were a median 2% above those of a method in VASP, whose static constant erred by about 25% against measured oxides. That one was 1.6 to 1.8 times too high for five of nine films with much La or Zr, and only 0.4 to 0.6 of the four highest measured constants, those of Nb₂O₅, SrTa₂O₆, LaLuO₃ and a bismuth borate.", "electronic_dielectric_constant": 2.92, "static_dielectric_constant": 8.11, "mean_born_charges_e": {"Mg": 2.09, "N": -2.13, "O": -1.86, "Si": 3.16, "Y": 3.63, "Zr": 4.51}}, "run_times": ["r²SCAN+rVV10 relaxation, perturbation theory with a field and Allen–Feldman sums in our DFT code (103 atoms): 477 s on 16 vCPUs (AMD EPYC)."]}